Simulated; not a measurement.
{"formula": "Ba3Fe2TeO9", "space_group": "P6_3mc", "property": "lattice thermal conductivity", "of": {"temperature_K": 600}, "method": {"name": "the phonons' Boltzmann equation with three-phonon, four-phonon and isotope scattering but none by spins, and wave-like tunnelling between branches, on forces from r²SCAN+U", "program": "The DFT code, phono3py 4.13 and FourPhonon 1.3, with our own scripts for the force constants", "known_error": "In our test of r²SCAN near 300 K on 7 crystals with such strongly damped phonons, it was typically a factor of 1.4 from the measured value, and mostly too low. None of those was a metal or a magnet, or held hydrogen."}, "notes": ["The crystal is taken as perfectly ordered, and any mixing of its elements on one kind of site, as in a solid solution, would usually lower the conductivity, and greatly if their masses differ widely.", "The conductivity is a mean over directions, for the perfect lattice as it is at 0 K, whether or not that survives to this temperature.", "The force constants were fitted to the forces in 48 randomly displaced supercells, with Born charges found by perturbation theory with PBEsol+U, on the crystal as relaxed in that, with a U of 3.5 eV on Fe.", "The forces are those of the antiferromagnetic state that was calculated, at 0 K. Heat that the spins carry is left out, and so is their scattering of phonons. That scattering would lower the lattice's part, above all where the spins are disordered. In our test at 300 K, MnF₂, MnO and MnTe, and NiO and Fe₂O₃ with a U, came out at 0.7 to 1.4 times their measured conductivities, but Cr₂O₃ at 3.4 times.", "The strongest bonds set the cubic forces' share, which says little of a loosely held atom.", "The carriers' medians are weighted by the heat that each mode carries, and that of the free path needn't be the product of the other two. These medians follow whichever modes still carry the heat, so more scattering can raise them.", "Branches are counted from the lowest at each wavevector.", "The phonons' mesh has 147 wavevectors, and a listed mode's share of the heat is that of all its equivalent wavevectors together. The modes nearest Γ also stand for the longer waves that the mesh misses, so their shares, and those of the lowest frequencies, depend on the mesh. The four-phonon rates are sampled at random, so the lifetime and share of a mode that is scattered mostly that way can be far off.", "Tunnelling between branches is in the conductivity, and is left out of the shares of the heat and of the medians.", "An element's sites are numbered in the order in which the structure lists them.", "The heat capacity and the diffusivity too are the vibrations' alone.", "Wavevectors q are in the reciprocal axes of the conventional cell.", "The values leave out spin–orbit coupling.", "The remaining notes are on the crystal's structure and ground state.", "In our tests on oxides, the gap in r²SCAN with a U missed measured ones by 0.5 eV on average, and was about as often too wide as too narrow.", "r²SCAN+U can choose the wrong magnetic order, or give one to a crystal that really has none."], "caution": "Some of these results are doubtful; see the notes after them.", "values": {"conductivity_W_per_m_K": 1.5, "conductivity_by_axis_W_per_m_K": {"a": 1.6, "b": 1.6, "c": 1.5}, "isotopically_pure_conductivity_W_per_m_K": 1.6, "conductivity_in_100_nm_grains_W_per_m_K": 1.4, "conductivity_by_axis_within_one_100_nm_grain_W_per_m_K": {"a": 1.5, "b": 1.5, "c": 1.4}, "frequency_below_which_heat_is_carried_in_100_nm_grains_cm-1": {"50%": 57, "90%": 232}, "percent_of_heat_by_the_lowest_three_branches_in_100_nm_grains": 49, "lattice_thermal_diffusivity_mm2_per_s": 0.55, "isochoric_heat_capacity_MJ_per_m3_K": 2.84, "heat_carriers": {"median_free_path_nm": 8.8, "median_speed_km_per_s": 2.5, "median_lifetime_ps": 3.1, "percent_of_heat_capacity_that_carries_half_the_heat": 0.63}, "frequency_below_which_heat_is_carried_cm-1": {"50%": 56, "90%": 209}, "percent_of_heat_by_frequency_cm-1": {"0 to 50": 34, "50 to 100": 43, "100 to 150": 7, "150 to 200": 5, "200 to 250": 3, "250 to 300": 2, "300 to 350": 1, "over 350": 5}, "percent_of_heat_by_branch": {"1": 17, "2": 21, "3": 14, "4": 5, "5": 15, "6": 1, "7 to 90": 28}, "modes_that_carry_the_most_heat": [{"branch": 3, "at": "q = (1/7, 0, 0)", "equivalent_wavevectors": 6, "frequency_cm-1": 52, "speed_km_per_s": 5.0, "lifetime_ps": 4.2, "percent_of_heat": 8.5}, {"branch": 5, "at": "q = (1/7, 0, 1/3)", "equivalent_wavevectors": 12, "frequency_cm-1": 63, "speed_km_per_s": 4.3, "lifetime_ps": 3.0, "percent_of_heat": 7.3}, {"branch": 2, "at": "q = (1/7, 0, 1/3)", "equivalent_wavevectors": 12, "frequency_cm-1": 42, "speed_km_per_s": 3.2, "lifetime_ps": 5.3, "percent_of_heat": 7.1}, {"branch": 5, "at": "q = (0, 0, 1/3)", "equivalent_wavevectors": 2, "frequency_cm-1": 47, "speed_km_per_s": 5.7, "lifetime_ps": 8.4, "percent_of_heat": 6.6}, {"branch": 1, "at": "q = (1/7, 0, 1/3)", "equivalent_wavevectors": 12, "frequency_cm-1": 35, "speed_km_per_s": 2.7, "lifetime_ps": 5.1, "percent_of_heat": 4.8}, {"branch": 2, "at": "q = (1/7, 0, 0)", "equivalent_wavevectors": 6, "frequency_cm-1": 28, "speed_km_per_s": 2.8, "lifetime_ps": 7.2, "percent_of_heat": 4.5}, {"branch": 1, "at": "q = (1/7, 0, 0)", "equivalent_wavevectors": 6, "frequency_cm-1": 24, "speed_km_per_s": 2.5, "lifetime_ps": 8.5, "percent_of_heat": 4.2}, {"branch": 4, "at": "q = (1/7, 0, 1/3)", "equivalent_wavevectors": 12, "frequency_cm-1": 57, "speed_km_per_s": 2.9, "lifetime_ps": 3.2, "percent_of_heat": 2.5}], "heat_capacity_weighted_anharmonic_linewidth_percent_of_frequency": 5.4, "cubic_forces_at_classical_thermal_displacements_percent_of_harmonic": 22, "four_phonon_percent_of_heat_carrying_phonons_scattering": 17, "tunnelling_percent_of_conductivity": 36}, "structure": {"cell": {"a": 5.783, "c": 14.256}, "sites": [["Ba", "2a", 0, 0, 0], ["Ba", "2b", "1/3", "2/3", 0.1522], ["Ba", "2b", "1/3", "2/3", 0.8367], ["Fe", "2a", 0, 0, 0.2383], ["Fe", "2b", "1/3", "2/3", 0.6057], ["Te", "2b", "1/3", "2/3", 0.4072], ["O", "6c", 0.1647, 0.8353, 0.668], ["O", "6c", 0.173, 0.827, 0.3327], ["O", "6c", 0.4844, 0.5156, 0.4927]], "relaxed_in": "r²SCAN+U (U = 2.5 eV on Fe)", "starting_structure": "a calculated one from the Materials Project"}, "ground_state": {"method": "r²SCAN+U", "program": "dft", "energy_above_hull_meV_per_atom": 0, "magnetic_order": "antiferromagnetic"}, "notes_on_the_results": {"notes": ["The conductivity would be 14% higher without four-phonon scattering, and unchanged in the relaxation-time approximation.", "Our own correction for the longest sound waves, which phono3py's mesh samples poorly, gives 12% of the conductivity.", "The grains' walls are taken to scatter every phonon. The conductivity in grains includes 0.56 W/(m K) of tunnelling, which was calculated again with the walls' scattering added to the modes' widths. The values by axis within one grain include tunnelling.", "Tunnelling isn't calculated again for the mean values without four-phonon scattering and with one isotope of each element, but is held at 0.56 W/(m K).", "By the fitted force constants, the lowest optical mode at Γ is 53 cm⁻¹, moving the atoms mostly perpendicular to c, with 59% of its kinetic energy on Ba (27% on Ba1 and 23% on Ba2), 17% on O and 14% on Te; and the lowest mode of the waves that double the cell, at A, is 30 cm⁻¹, moving the atoms mostly perpendicular to c, with 54% of its kinetic energy on Ba (19% on Ba2 and 17% on Ba1), 17% on O, 15% on Te and 14% on Fe. Under 40 cm⁻¹ the fit can be off by tens of cm⁻¹, and can hide a weak instability. A mode can be low because its atoms are heavy, so these shares needn't show which atom is held most loosely.", "At 600 K its phonons are strongly damped. Heat then also shifts their frequencies, which is left out, and can change the value by a third or more.", "A separate calculation of its harmonic spectrum, by frozen waves, found no imaginary mode at its own wavevectors."]}, "run_times": {"this_property": ["Drawing of randomly displaced supercells: 2 s on 4 vCPUs (Intel Xeon).", "r²SCAN+U single point, 27 runs (spin-polarised): from 47 s (90 atoms, 3 k-points) to 6.7 min (150 atoms, 3 k-points) on 4 vCPUs, summing to 68 min.", "r²SCAN+U single point, 22 runs (spin-polarised): from 20 s (90 atoms, 4 k-points) to 1.7 min (150 atoms, 6 k-points) on 16 vCPUs, summing to 18 min.", "r²SCAN+U single point, 3 runs (spin-polarised): from 4 s (90 atoms, 2×2×2 k-mesh) to 5 s (150 atoms, 6 k-points) on one H100 GPU, summing to 14 s.", "PBEsol+U single point, 2 runs (30 atoms, spin-polarised): 21 s (32 k-points) and 3.0 min (147 k-points) on 4 vCPUs (Intel Xeon).", "PBEsol+U relaxation (30 atoms, 32 k-points, spin-polarised, 8 steps): 72 s on 4 vCPUs (Intel Xeon 6975P-C).", "PBEsol+U single point with band energies (30 atoms, 147 k-points, bands at 52 k-points, spin-polarised): 1.9 min on 16 vCPUs (AMD EPYC).", "PBEsol+U single point with band energies (30 atoms, 147 k-points, bands at 16 k-points, spin-polarised): 91 s on 4 vCPUs (Intel Xeon 6975P-C).", "PBEsol+U DFPT permittivity and Born charges with their ground state (30 atoms, 50 k-points, 72-point k-mesh for the field's response in a reduced basis, spin-polarised): 5.8 min on 16 vCPUs (AMD EPYC).", "phono3py and FourPhonon, phonon Boltzmann transport with three-phonon scattering and randomly sampled four-phonon processes, after a fit of force constants to given forces (30 atoms, 147 three-phonon q-points): 4.2 min on 16 vCPUs (AMD EPYC).", "Together these used 13 vCPU-hours and 14 s of an H100."]}}